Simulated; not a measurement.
{"formula": "Y6MoO12", "space_group": "R-3", "property": "band gap", "method": {"name": "HSE06, without phonons or spin–orbit coupling, but for the values that name the coupling", "program": "dft", "known_error": "In our tests on 25 oxides of early transition metals to which it gave 2 to 4 eV, HSE06 missed the measured gap, mostly an edge of absorption, by 0.4 eV on average, and was usually too wide."}, "notes": ["HSE06's band edges were sought on its k-mesh, at points where the ground state's bands lie at or near their edges, and where its own levels pointed to a narrower gap. So a place that symmetry doesn't fix is usually taken from those bands, and is only rough.", "Coordinates of k are in the reciprocal axes of the conventional cell."], "values": {"band_gap_eV": 3.65, "gap_type": "indirect", "valence_top_at": "near k = (0.44, −0.42, 0.19)", "conduction_bottom_at": "zone-boundary point k = (0.5, 0.5, 0)", "least_direct_gap_eV": 3.71, "least_direct_gap_at": "near k = (0.53, 0.27, 0.07)", "band_gap_with_spin_orbit_eV": 3.64}, "structure": {"cell": {"a": 9.75, "c": 9.326}, "sites": [["Y", "18f", 0.0424, 0.2551, 0.6439], ["Mo", "3a", 0, 0, 0], ["O", "18f", 0.032, 0.2235, 0.4003], ["O", "18f", 0.0382, 0.1828, 0.888]], "relaxed_in": "r²SCAN", "starting_structure": "a calculated one from the Materials Cloud three-dimensional crystals database, as copied in the data set Massive Atomic Diversity"}, "ground_state": {"method": "r²SCAN", "program": "dft", "energy_above_hull_meV_per_atom": 0, "band_gap_eV": 2.63, "magnetic_order": "none"}, "notes_on_the_results": {"notes": ["The gap with spin–orbit coupling is HSE06's, less the 0.01 eV that the coupling takes from the gap in r²SCAN on this structure."]}, "run_times": {"this_property": ["HSE06 single point with band energies (19 atoms, 54 k-points, bands at 4 k-points): 1.7 min on 16 vCPUs (AMD EPYC).", "r²SCAN+SOC single point with band energies (19 atoms, 54 k-points, with a search for the band edges): 7.5 min on 16 vCPUs (Intel Xeon).", "Together these used 2.5 vCPU-hours.", "Of these, the runs added for a study of the band edges with spin–orbit coupling used 2.0 vCPU-hours."]}}